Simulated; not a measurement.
{"formula": "NbO2", "space_group": "I4_1/a", "property": "a dopant's or impurity's charge states, levels and formation energy", "of": {"defect": "interstitial Si"}, "series": ["Guests between the atoms in NbO2 (I4_1/a)", "Si between the atoms in different crystals"], "results": {"r²SCAN": {"method": {"name": "r²SCAN supercell at one k-point, searched from several starting structures in PBEsol, corrected for its size, and set against HSE06's band edges", "program": "VASP 6.6.1 for the supercells and the alignment of the band edges, and our DFT code for the host's permittivities, gap in HSE06 and competing phases, with our own scripts for the search, the relaxations and the size correction", "known_error": "As it's run here, against 10 measured levels of interstitials (all in Si or Ge), this method was 0.08 eV off on average, or 7% of the gap (18% at worst), where guessing mid-gap is 27% off. Any that it didn't find in the gap (2) count as at its edge. That passed our mark. The tests of the method as it's run here weren't blind: the calculation, and our rules for which values count, were refined after results on those cases had been seen, though nothing was fitted to them. Formation energies were checked only for 8 interstitial 3d metals in Si, and were 0.43 eV (16%) from measured ones on average, and mostly too low.", "formation_energies": "They are VASP's, and aren't shifted to our DFT code's, since no repeat in that code gave one. Only one of the host's elements is set by our DFT code's formation energy of the host. VASP's PAW files here are lighter, and on 247 binary compounds such files' formation energies differed from our DFT code's by 2% on average, but by up to 0.6 eV an ion in oxides."}, "values": {"stable_charges": null, "transition_levels": null, "formation_energy_with_fermi_level_at_valence_band_top_eV": null, "formation_energy_with_fermi_level_in_mid_gap_eV": null}}, "HSE06": {"method": {"name": "HSE06 supercell at one k-point, with the atoms relaxed from where r²SCAN left them after a search in PBEsol, and also from where the other hybrid did, and corrected for its size", "program": "Our DFT code, after the semilocal runs in VASP 6.6.1, with our own scripts for the search, the relaxations and the size correction", "known_error": "As it's run here, against 9 measured levels of interstitials (all in Si or Ge), this method was 0.13 eV off on average, or 12% of the gap (28% at worst), where guessing mid-gap is 26% off. Any that it didn't find in the gap (2) count as at its edge. That missed our pass mark, since it lacked over a fifth of the levels. It gave no value for 1 more. The tests of the method as it's run here weren't blind: the calculation, and our rules for which values count, were refined after results on those cases had been seen, though nothing was fitted to them."}, "values": {"stable_charges": null, "transition_levels": null}}, "DD-RSH-CAM": {"method": {"name": "DD-RSH-CAM supercell at one k-point, with the atoms relaxed from where r²SCAN left them after a search in PBEsol, and corrected for its size", "program": "Our DFT code, after the semilocal runs in VASP 6.6.1, with our own scripts for the search, the relaxations and the size correction", "known_error": "As it's run here, against 9 measured levels of interstitials (all in Si or Ge), this method was 0.23 eV off on average, or 20% of the gap (54% at worst), and mostly too high, where guessing mid-gap is 26% off. Any that it didn't find in the gap (2) count as at its edge. That missed our pass mark, since it lacked over a fifth of the levels. It gave no value for 1 more. The tests of the method as it's run here weren't blind: the calculation, and our rules for which values count, were refined after results on those cases had been seen, though nothing was fitted to them."}, "values": {"stable_charges": null, "transition_levels": null}}}, "agreement": "No functional gave this defect settled charges or levels, so there are none to compare.", "explaining_quantities": {"about": "These are for the first supercell, and the charges that came out stable, except those whose energy is only an estimate. Each functional relaxes from the last one's structure, and stops once it's predicted to gain under 8 meV more (16 in r²SCAN, after its first step), so distances may be a few hundredths of an Å off its own minimum, or still the last one's. One k-point can split bonds that should be equal, by as much as 6% for a soft centre in a narrow gap, and so a splitting of that size doesn't show a real distortion. A guest's move off its site may be false too. Orbitals are Kohn–Sham ones at the supercell's one k-point, which misses the band edges, and count from that functional's own valence-band top with no correction for the cell's charge, so they aren't transition levels. The nearest atoms needn't all be bonded.", "host_band_edges_on_r²SCAN's_structure_with_the_mean_potentials_aligned": {"r²SCAN": {"valence_band_top_eV": 0.0, "conduction_band_bottom_eV": 0.7}, "HSE06": {"valence_band_top_eV": -0.5, "conduction_band_bottom_eV": 1.0}}, "r²SCAN": {"moments_and_shares": "within VASP's atomic spheres", "by_charge": {"+4": {"is_settled": false, "nearest_atoms_Å": {"O": [1.69, 1.7, 1.82, 1.87, 1.87, 1.9]}, "largest_move_of_a_host_atom_Å": 0.53, "the_cell's_moment_μB": 0, "highest_filled_orbital": {"eV": 0.27, "percent_on_the_guest": 0}, "lowest_empty_orbital": {"eV": 0.81, "percent_on_the_guest": 0}}}}, "HSE06": {"moments_and_shares": "Hirshfeld's and Voronoi's, in our DFT code", "by_charge": {"+4": {"is_settled": false, "nearest_atoms_Å": {"O": [1.68, 1.7, 1.84, 1.85, 1.89, 1.91]}, "largest_move_of_a_host_atom_Å": 0.53, "the_cell's_moment_μB": 0, "highest_filled_orbital": {"eV": 0.37, "percent_on_the_guest": 0}, "lowest_empty_orbital": {"eV": 1.68, "percent_on_the_guest": 0}}}}, "DD-RSH-CAM": {"moments_and_shares": "Hirshfeld's and Voronoi's, in our DFT code", "by_charge": {"+4": {"is_settled": false, "nearest_atoms_Å": {"O": [1.67, 1.69, 1.84, 1.84, 1.88, 1.91]}, "largest_move_of_a_host_atom_Å": 0.52, "the_cell's_moment_μB": 0, "highest_filled_orbital": {"eV": 0.34, "percent_on_the_guest": 0}, "lowest_empty_orbital": {"eV": 1.71, "percent_on_the_guest": 0}}}}}, "structure": {"host": {"relaxed_in": "r²SCAN", "relaxed_by": "our DFT code", "origin_choice": 2, "cell": {"a": 13.726, "c": 5.99}, "sites": [["Nb", "16f", 0.114, 0.1244, 0.4736], ["Nb", "16f", 0.1251, 0.3845, 0.2206], ["O", "16f", 0.0127, 0.3742, 0.9898], ["O", "16f", 0.0259, 0.3757, 0.5032], ["O", "16f", 0.1251, 0.0129, 0.2573], ["O", "16f", 0.125, 0.0239, 0.7486]], "starting_structure": "a measured one from the Crystallography Open Database"}, "defect_in_r²SCAN": {"supercell_vectors_Å": [[-6.863, -6.863, -2.995], [-6.863, 6.863, -2.995], [0.0, 0.0, -11.981]], "the_16_nearest_atoms_from_the_guest_by_charge_Å": {"+4, not settled": [["O", -0.28, 1.66, 0.06], ["O", 0.28, -1.68, -0.03], ["O", -1.31, -0.17, -1.26], ["O", 1.37, 0.26, -1.24], ["O", 1.34, 0.19, 1.29], ["O", -1.38, -0.28, 1.28], ["Nb", -1.98, -1.84, -0.16], ["Nb", 2.07, 1.79, 0.15], ["Nb", -1.75, 1.75, 1.69], ["Nb", 1.92, -1.73, -1.62], ["Nb", -1.83, 1.91, -1.61], ["Nb", 1.7, -1.97, 1.68], ["O", -0.27, 1.74, -2.83], ["O", 3.02, -1.6, 0.14], ["O", 0.14, -1.76, 2.96], ["O", -0.17, 1.71, 3.01]]}}}, "notes": {"on all the methods": ["The perfect crystal gains by a distortion that a defect or a carrier set off in another calculation, so it is probably unstable at 0 K. These numbers count from the undistorted form, and a state whose cell has taken up that distortion comes out too low.", "Charges from +4 to 0 were calculated, in a supercell of 96 atoms whose images lie 10.2 Å apart. There, at one mean-value k-point, away from Γ, VASP relaxed 65 defect structures with PBEsol, and then, with r²SCAN, the best at each charge that the defect held. A relaxation stops, often at its first step in the second functional, once it is predicted to gain under 4 meV more in the first or 8 meV in the second (16 after its first step), and that gain is counted. One that runs out of steps may have up to 50 meV left. The size correction (after Kumagai and Oba) uses a static permittivity of 22 to 36 by axis.", "At a charge of +2 at least one starting structure didn't settle, or moved atoms too far out for this cell, and is left out.", "Only its likeliest places were calculated, so a lower one may have been missed.", "A guest that takes a host atom's site, and leaves that atom between the others, can count as this defect too, but the search often misses such forms. The values aren't compared with those of the two as separate defects, which may cost less.", "Only the nearest neighbours are listed, so longer bonds may be left out.", "Every value leaves out spin–orbit coupling, which in r²SCAN hardly changes the host's gap.", "The host was relaxed with its symmetry kept. On a coarser k-mesh that both codes took, VASP's gap with the supercell's PAW files differs from our DFT code's in HSE06 by −0.031 eV (−2.1%).", "DD-RSH-CAM's share of exact exchange comes from the electronic permittivity in r²SCAN, and wasn't made self-consistent. Fitted to the screening in the random-phase approximation on r²SCAN's bands, its inverse range is 1.37 Å⁻¹.", "The search can miss a lower structure. In the quickest 59 settled defects of a random sample, twelve further random starting structures at each charge that they held lowered the least energy at some Fermi level by over 0.1 eV in 8, in r²SCAN's first supercell, and by up to 1.3 eV (26% of that gap). This record's search had no such random structures.", "These energies are the first supercell's alone, at one k-point. ", "To scale any error here, 0.1 eV is 6.7% of this crystal's gap in HSE06. The tests and other runs of ours that the methods' notes cite mostly used earlier builds of the programs."], "on r²SCAN": ["The band edges are HSE06's, by our DFT code, 1.5 eV apart, with the top placed by VASP. Aligned by the mean electrostatic potential, HSE06's valence-band top lies 0.50 eV below r²SCAN's, and its conduction-band bottom 0.31 eV above r²SCAN's, whose gap is 0.70 eV with the supercell's settings. Unless it is said below, a deep level stays put while those edges move, so its depth changes by that edge's shift.", "The defect's levels aren't settled, since at a charge of +2 a run didn't finish or didn't settle.", "The study goes on without counting those runs of the defect, so none of the numbers below is settled. That leaves no calculated state at a charge of +2, though one there may be stable. It may lie far lower, so any formation energy below may be far too high, and any charge beyond those that were calculated is a guess. As the Fermi level rises through the gap, the defect's charge goes from +4 to +3, then +2, then +1, then 0. (+4/+3) isn't settled: at a charge of +3, no state was found that holds its electron, but with a calculated band mass of 8.6 free-electron masses that would be bound too tightly for a hydrogen-like model. (+3/+2) isn't settled: at a charge of +3, no state was found that holds its electron, but with a calculated band mass of 8.6 free-electron masses that would be bound too tightly for a hydrogen-like model. (+2/+1) isn't settled: at a charge of +2, a state that holds its electron may be missing. (+1/0) isn't settled: at a charge of +1, a further electron may well be held like the one before it, but this method can't show by how much. It isn't known whether the defect can turn negative.", "At a charge of +4, it has 6 O at 1.69 to 1.90 Å.", "Formation energy, not settled: 1.97 eV with the Fermi level in mid-gap (−1.03 eV at the valence-band top and 4.24 eV or less at the conduction-band bottom), under the conditions of growth that favour the defect most, with a chemical potential, counted from the element at 0 K, of −1.42 eV for Si, in equilibrium with solid Nb₂O₃ (structure by analogy) and solid SiO₂ from the Materials Project. Where the energy is below zero, the defect would form until it had moved the Fermi level.", "These further numbers aren't settled. With a calculated band mass of 8.6 free-electron masses, a hydrogen-like model would bind the electron at a charge of +3 by roughly 2.1 eV, though it doesn't hold for so tight an orbit.", "The chemical potentials rest on energies at 0 K in r²SCAN, by our DFT code, of the elements, the host and any competing phases, each relaxed within its symmetry and searched for lower magnetic states in small cells. Those phases were picked from lists of known and predicted crystals by earlier calculations and learned potentials' estimates, so one may have been missed. Unmeasured cells that seem to be only the host with a little of the guest weren't counted.", "The potentials depend on a compound of which our lists have no measured structure. If it isn't really so stable, the defect would usually cost less.", "By these energies, which may misrank them, this crystal lies at least 3 meV per atom above another form of its formula. Competing phases that are at least four fifths that formula were raised by as much for that part of their atoms, or that difference would count many times over."], "on HSE06": ["The defect's levels aren't settled, since at a charge of +2 a run didn't finish or didn't settle. The study goes on without counting those runs of the defect, so none of the numbers below is settled. That leaves no calculated state at a charge of +2, though one there may be stable. It may lie far lower, so any formation energy below may be far too high, and any charge beyond those that were calculated is a guess.", "Our DFT code then relaxed the perfect cell and three of the defect's structures in HSE06, on the same lattice. The perfect cell's atoms moved by up to 0.03 Å, which gained 0.30 eV, and the defect's structures were given the same moves beforehand. The valence-band top and the gap of 1.50 eV are HSE06's by our DFT code for the crystal's own cell, whose atoms were relaxed likewise, but on a k-mesh and with its symmetry kept. That hardly changed the gap.", "At each structure's end our DFT code searched for a lower electronic state, with the net spin free. The atoms were held in that search, so it can miss a state that is lower only once they have moved. For the states that count it found none more than 0.03 eV lower.", "At a charge of +3 the defect was also relaxed from the structure and spin that it has in DD-RSH-CAM, which gave no clearly lower state that it holds tightly.", "As the Fermi level rises through the gap, the defect's charge goes from +4 to +1, then 0. (+4/+1) isn't settled: at a charge of +1, a further electron may well be held like the one before it, but this method can't show by how much. (+1/0) isn't settled: at a charge of +1, a further electron may well be held like the one before it, but this method can't show by how much. It isn't known whether the defect can turn negative.", "Counting from the valence-band top, the study from r²SCAN's energies, in the same gap, has (+4/+3) not settled; (+3/+2) not settled; (+2/+1) not settled; (+1/0) not settled.", "At a charge of +4, it has 6 O at 1.68 to 1.91 Å.", "The defect's own relaxation in HSE06 gained 0.89 eV at +4 and 1.70 eV at +3."], "on DD-RSH-CAM": ["The defect's levels aren't settled, since at a charge of +2 a run didn't finish or didn't settle. The study goes on without counting those runs of the defect, so none of the numbers below is settled. That leaves no calculated state at a charge of +2, though one there may be stable. It may lie far lower, so any formation energy below may be far too high, and any charge beyond those that were calculated is a guess.", "Our DFT code then relaxed the perfect cell and two of the defect's structures in DD-RSH-CAM, on the same lattice. The perfect cell's atoms moved by up to 0.04 Å, which gained 0.40 eV, and the defect's structures were given the same moves beforehand. The valence-band top and the gap of 1.53 eV are DD-RSH-CAM's by our DFT code for the crystal's own cell, whose atoms were relaxed likewise, but on a k-mesh and with its symmetry kept. That narrowed the gap by 0.02 eV. DD-RSH-CAM's share of exact exchange falls from 100% at short range to 10% at long range, which is the inverse of the crystal's electronic permittivity, and is half way between at 0.3 Å. Where a band edge is made of d levels whose shell isn't full, DD-RSH-CAM's gap can be far too wide: by 1 to 3 eV in the monoxides from MnO to NiO (Liu et al., 2020, J. Phys.: Condens. Matter 32, 015502). In our tests it is 0.7 eV too wide in TiO₂, whose shell is empty, and in LiCoO₂, whose cobalt has no moment, it is 6.5 eV where HSE06 gives 4.2.", "At each structure's end our DFT code searched for a lower electronic state, with the net spin free. The atoms were held in that search, so it can miss a state that is lower only once they have moved. For the states that count it found none more than 0.03 eV lower.", "As the Fermi level rises through the gap, the defect's charge goes from +4 to +2, then +1, then 0. (+4/+2) isn't settled: at a charge of +2, a state that holds its electron may be missing. (+2/+1) isn't settled: at a charge of +2, a state that holds its electron may be missing. (+1/0) isn't settled: at a charge of +1, a further electron may well be held like the one before it, but this method can't show by how much. It isn't known whether the defect can turn negative.", "Counting from the valence-band top, the study from r²SCAN's energies, in HSE06's gap of 1.5 eV, has (+4/+3) not settled; (+3/+2) not settled; (+2/+1) not settled; (+1/0) not settled.", "At a charge of +3, with one unpaired electron and 53% of the atoms' spin on one Nb, it has 6 O at 1.67 to 1.90 Å. At a charge of +4, it has 6 O at 1.67 to 1.91 Å.", "The defect's own relaxation in DD-RSH-CAM gained 1.03 eV at +4 and 1.98 eV at +3.", "At a charge of +3 the defect can capture a hole from the valence-band top, which frees 1.34 eV. Its luminescence isn't settled, since its levels aren't, so these numbers are only for information. The atoms then move, by 2.5 amu^½ Å in mass-weighted distance, and give 0.60 eV to phonons, so the emission peaks at 0.73 eV. Of that relaxation, 0.16 eV is the correction for the cell's size, mostly for the ions' polarisation beyond it. The motion and its forces are only those within the cell. By the forces that set off that motion, the phonons' mean energy is 62 meV, and so the Huang–Rhys factor is 9.7. That makes the band 0.46 eV wide at half its height in the cold, and 0.50 eV at 300 K. The two states' parabolas cross 0.22 eV up, which is the classical barrier to capture without light. Any error in DD-RSH-CAM's gap passes into these energies. This capture is at the level (+4/+3), 1.34 eV above the valence-band top and 0.19 eV below the conduction-band bottom. That isn't among the levels above, since the state at a charge of +3 misses being stable by 0.02 eV where it comes nearest. In that state, with one unpaired electron and 53% of the atoms' spin on one Nb, it has 6 O at 1.67 to 1.90 Å."]}, "run_times": ["HSE06 single point, with a search for lower states, in our DFT code (96 atoms): 24 s on one H100.", "HSE06 relaxation, with a search for lower states, in our DFT code (96 atoms): 22 s on one H200.", "HSE06 band edges of the host in our DFT code (48 atoms): 78 s on 16 vCPUs (AMD EPYC).", "HSE06 relaxation of the host's own cell in our DFT code (48 atoms): 531 s on 8 vCPUs (AMD EPYC).", "HSE06 band edges of the host in our DFT code (48 atoms): 174 s on 8 vCPUs (AMD EPYC).", "HSE06 relaxation, with a search for lower states, in our DFT code, 4 runs (96 to 97 atoms): 2,321 to 9,982 s each on 8 vCPUs (AMD EPYC, Intel Xeon).", "DD-RSH-CAM single point, with a search for lower states, in our DFT code, 2 runs (96 to 97 atoms): 716 to 1,135 s each on 8 vCPUs (AMD EPYC, Intel Xeon).", "DD-RSH-CAM relaxation, with a search for lower states, in our DFT code, 4 runs (96 to 97 atoms): 818 to 21,500 s each on 8 vCPUs (AMD EPYC, Intel Xeon).", "DD-RSH-CAM band edges of the host in our DFT code (48 atoms): 197 s on 16 vCPUs (AMD EPYC).", "DD-RSH-CAM relaxation of the host's own cell in our DFT code (48 atoms): 778 s on 8 vCPUs (AMD EPYC).", "DD-RSH-CAM band edges of the host in our DFT code (48 atoms): 281 s on 8 vCPUs (AMD EPYC)."]}